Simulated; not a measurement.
{"formula": "NbVCo2Si2", "space_group": "Pm", "property": "relaxed structure and formation energy", "method": {"name": "r²SCAN", "program": "dft", "known_error": "On alloys and other crystals with few anions or none in our tests, it missed measured formation enthalpies by 0.05 eV per atom and volumes by 1.5% on average. Its competing phases and elements may have used any of our builds. Put on one zero, their energies agreed within 0.13 meV per atom in nine of ten, but about one magnetic run in fifty ended in another state."}, "notes": ["A learned potential took the relaxation's first steps, and DFT finished it. No distortion of lower symmetry was looked for, except any that an order of spins or orbitals brings, so the crystal may be unstable against one.", "The hull is built from a list of measured and predicted phases of these elements, in the same method. Most of those were relaxed by a learned potential and then loosely by DFT, which in a few left the potential's cell as it was.", "In our tests the cohesive energies of 22 transition metals missed by 0.4 eV per atom on average, and a compound carries its elements' errors in proportion.", "A label such as Nb1 counts that element's sites, in the structure's order.", "Our list of phases has no other structure of this formula, so none was compared.", "r²SCAN puts the magnetic metals Cr, Fe and Co too low in energy beside many of their compounds, so one that has been made can seem unstable, most of all where that element is among its competing phases. In our tests, the formation energies of CoSb, Co₂P, Zr₂Co, HfCo₂, FeGe, FeSi and Cr₃Si lay about 0.1 to 0.2 eV per atom above measured ones, but those of Pt's alloys with Cr or Fe (CrPt₃, FePt, FePt₃ and Fe₃Pt) lay about as far below.", "In an intermetallic compound, boride, carbide or silicide of a transition metal, the gap in r²SCAN can be too wide as well as too narrow."], "values": {"formation_energy_eV_per_atom": -0.56, "energy_above_hull_meV_per_atom": 56, "cohesive_energy_eV_per_atom": 5.54, "band_gap_eV": 0.82, "gap_is_direct": false, "least_direct_gap_eV": 0.85, "density_g_per_cm3": 6.36, "volume_Å3_per_atom": 13.83, "magnetic_order": "none", "dimensions_of_bonding": 3, "is_polar": true, "nearest_neighbours_Å": {"Co–Si": 2.29, "V–Co": 2.31, "Nb–Co": 2.4}, "neighbours": {"Nb1, Nb2, Nb3 and Nb4": "4 Co at 2.40 to 2.43 Å and 6 Si at 2.73 to 2.82 Å", "V1, V2, V3 and V4": "4 Co at 2.31 to 2.38 Å and 6 Si at 2.67 to 2.79 Å", "Co1, Co6 and Co8": "1 V at 2.31 to 2.33 Å, 4 Si at 2.37 to 2.50 Å and 3 Nb at 2.40 to 2.42 Å", "Co2, Co4 and Co5": "4 Si at 2.34 to 2.45 Å, 2 V at 2.33 to 2.35 Å and 2 Nb at 2.40 to 2.43 Å", "Co3": "4 Si (1 at 2.29, 1 at 2.35 and 2 at 2.38 Å), 3 V (1 at 2.35 and 2 at 2.37 Å) and 1 Nb at 2.43 Å", "Co7": "4 Si (1 at 2.31, 1 at 2.33 and 2 at 2.35 Å) and 4 V (1 at 2.36, 2 at 2.37 and 1 at 2.38 Å)", "Si1": "4 Co at 2.34 Å, 2 Nb at 2.73 and 2.74 Å and 4 V at 2.75 Å", "Si2 and Si7": "4 Co at 2.35 to 2.50 Å, 2 V at 2.71 to 2.79 Å and 4 Nb at 2.74 to 2.79 Å", "Si3": "4 Co (2 at 2.35 and 2 at 2.37 Å), 5 V (1 at 2.68 and 4 at 2.75 Å) and 1 Nb at 2.79 Å", "Si4 and Si8": "4 Co at 2.29 to 2.43 Å, 3 V at 2.67 to 2.72 Å and 3 Nb at 2.78 to 2.79 Å", "Si5": "4 Co (2 at 2.39 and 2 at 2.47 Å), 1 V at 2.72 Å and 5 Nb (4 at 2.75 and 1 at 2.82 Å)", "Si6": "4 Co (1 at 2.33, 2 at 2.38 and 1 at 2.45 Å), 4 V (2 at 2.71, 1 at 2.72 and 1 at 2.74 Å) and 2 Nb at 2.78 Å"}, "shortest_distances_of_other_pairs_Å": {"Si–Si": 3.78, "Co–Co": 3.78, "Nb–V": 3.85, "V–V": 3.86, "Nb–Nb": 3.87}, "lowest_mixture_of_other_formulas": [{"formula": "NbCoSi", "space_group": "Pnma", "share_of_atoms": 0.5, "formation_energy_eV_per_atom": -0.69, "structure_is_from": "the Materials Project"}, {"formula": "VCoSi", "space_group": "Pnma", "share_of_atoms": 0.5, "formation_energy_eV_per_atom": -0.542, "structure_is_from": "the Materials Project"}], "energy_above_that_mixture_meV_per_atom": 56}, "structure": {"cell": {"a": 7.775, "b": 3.885, "c": 11.655, "beta": 109.44}, "sites": [["Nb", "1a", 0, 0, 0], ["Nb", "1a", 0.2495, 0, 0.4973], ["Nb", "1a", 0.5023, 0, 0.0011], ["Nb", "1b", 0.124, 0.5, 0.7471], ["V", "1a", 0.7495, 0, 0.4987], ["V", "1b", 0.3763, 0.5, 0.2513], ["V", "1b", 0.6264, 0.5, 0.7485], ["V", "1b", 0.8758, 0.5, 0.2504], ["Co", "1a", 0.0528, 0, 0.6186], ["Co", "1a", 0.3169, 0, 0.1307], ["Co", "1a", 0.5682, 0, 0.6245], ["Co", "1a", 0.8156, 0, 0.1315], ["Co", "1b", 0.1857, 0.5, 0.3686], ["Co", "1b", 0.4434, 0.5, 0.8713], ["Co", "1b", 0.6866, 0.5, 0.3747], ["Co", "1b", 0.9301, 0.5, 0.8716], ["Si", "1a", 0.1255, 0, 0.2493], ["Si", "1a", 0.3822, 0, 0.7476], ["Si", "1a", 0.6277, 0, 0.2549], ["Si", "1a", 0.868, 0, 0.7458], ["Si", "1b", 0.2527, 0.5, 0.0034], ["Si", "1b", 0.5067, 0.5, 0.4992], ["Si", "1b", 0.7517, 0.5, 0.0021], ["Si", "1b", 0.991, 0.5, 0.4936]], "relaxed_in": "r²SCAN", "before_relaxation": {"source": "a calculated one from the Open Quantum Materials Database", "space_group": "Pm", "cell": {"a": 7.806, "b": 3.9, "c": 11.703, "beta": 109.42}, "sites": [["Nb", "1a", 0, 0, 0], ["Nb", "1a", 0.2499, 0, 0.4966], ["Nb", "1a", 0.5027, 0, 0.001], ["Nb", "1b", 0.1236, 0.5, 0.7464], ["V", "1a", 0.7491, 0, 0.4979], ["V", "1b", 0.3769, 0.5, 0.2512], ["V", "1b", 0.6264, 0.5, 0.7475], ["V", "1b", 0.8759, 0.5, 0.2503], ["Co", "1a", 0.0514, 0, 0.6174], ["Co", "1a", 0.3176, 0, 0.1312], ["Co", "1a", 0.5687, 0, 0.6241], ["Co", "1a", 0.8161, 0, 0.1321], ["Co", "1b", 0.1856, 0.5, 0.3673], ["Co", "1b", 0.4442, 0.5, 0.8702], ["Co", "1b", 0.6865, 0.5, 0.3741], ["Co", "1b", 0.9286, 0.5, 0.8706], ["Si", "1a", 0.1257, 0, 0.2489], ["Si", "1a", 0.3822, 0, 0.7468], ["Si", "1a", 0.6282, 0, 0.255], ["Si", "1a", 0.868, 0, 0.7454], ["Si", "1b", 0.2528, 0.5, 0.0031], ["Si", "1b", 0.5072, 0.5, 0.4986], ["Si", "1b", 0.752, 0.5, 0.0022], ["Si", "1b", 0.9907, 0.5, 0.4925]]}}, "notes_on_the_results": {"notes": ["The formation energy is relative to bcc Nb, bcc V, ferromagnetic fcc Co (lower in r²SCAN than its usual form) and diamond Si.", "No moments survive from a start with parallel spins.", "The band gap is indirect, from the zone-boundary point k = (0, 0.5, 0) to the zone-boundary point k = (0, 0.5, 0.5). At their nearest, the two edges' k-points lie 0.29 Å⁻¹ apart. The least direct gap lies at the zone-boundary point k = (0, 0.5, 0.5). Here k is in the reciprocal axes of the conventional cell."]}, "run_times": {"relaxation_and_ground_state": ["The learned potential PET-OMat, first guess at the structure, which DFT may not use (24 atoms): 8 s on 4 vCPUs (Intel Xeon).", "r²SCAN single point (24 atoms, 24 k-points, spin-polarised): 77 s on 4 vCPUs (Intel Xeon).", "r²SCAN single point, 2 runs (24 atoms): 16 s (120 k-points) and 25 s (144 k-points) on 16 vCPUs (AMD EPYC).", "r²SCAN relaxation (24 atoms, 60 k-points, 4 steps): 17 s on 16 vCPUs (AMD EPYC).", "r²SCAN single point with band energies, 2 runs (24 atoms, 84 k-points): 17 s (bands at 33 k-points) and 82 s (bands at 127 k-points) on 16 vCPUs.", "Together these used 48 vCPU-minutes."]}}